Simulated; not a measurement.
{"material": "amorphous SiO₂/largely crystalline HfO₂ with an oxide layer of 50% Be and 50% V, at 10.9×10¹⁴ cations/cm²", "family": "thinner and thicker dipole layers between amorphous silica and largely crystalline hafnia", "design": {"dopant": "V", "codopant": "Be", "share": 50, "cations": 12}, "added_cations_1e14_per_cm2": {"Be": 5.44, "V": 5.44}, "method": "Learned potentials made this structure. NEP89 quenched the two films, and PET-MAD relaxed them, and then, with every mass set to 25 u, melted the middle of the stack at 5000 K, held it at 3200 K for 4.5 ps, cooled it to 1400 K in 9 ps and then to 100 K, and relaxed it. r²SCAN at 500 eV (PAW, Γ point, dipole correction) then relaxed it for up to 12 steps, towards 0.12 eV/Å. Atoms tagged 0 stayed where the potentials put them, and those tagged 2 moved as one body. The undoped stacks' and crystalline oxides' values were calculated beforehand in the DFT code, with the same PAW files. A threshold shift is the vacuum step of a blank, which is the same stack with a layer of HfO₂, less this stack's. The blank's layer has as many cations as this one. What HSE06 adds to the blank is taken from a blank with eight. No cell was tested for whether bonds still join the silica to the hafnia.", "check_against_measurements": "At this dose the method failed its check. With La, Al and Y, mean shifts from the blank were 0.37 V off, where predicting no shift gives 0.29, though the three came out in the measured order. From the stack with no layer, which wasn't the check's zero, they were 0.20 V off. The measured values were interpolated or scaled from other doses, and the other elements and quantities are unchecked at this one. No measured shift was compared for Be. No measured shift was compared for V.", "limits": "There is no silicon channel, gate metal or fixed charge, and the layer was put at the interface by hand. The potentials have no explicit long-range electrostatics. PET-MAD's energies favour large dipoles more than r²SCAN's do, so it probably exaggerates differences between layers. The slab's free faces can set its gap. The melt's height is fixed by an assumed volume for each oxide, which the added thickness mostly repeats.", "note": "This is one small glass. Its step scatters from glass to glass by 0.6 to 1.2 V, depending on the layer, so only the mean of many is a prediction. A state's shares are as the DFT code divides it among the atoms, and another division would give other shares.", "zero_of_the_shifts": "The blank only adds HfO₂ to HfO₂, which should shift nothing, yet its vacuum step lies 0.41 ± 0.05 V from that of the stack with no layer, for an unknown cause. So the zero of these shifts is unsure by about that much, and those from the blank were mostly more negative than the measured ones. This layer's mean shift is negative from the blank and positive from the stack with no layer, so the calculation doesn't show which way it moves a threshold.", "threshold_shift_of_all_cells_V": {"mean": -0.042, "standard_error": 0.078, "cells": 124, "mean_from_the_stack_with_no_layer": 0.357}, "r2SCAN": {"vacuum_step_hafnia_less_silica_eV": -2.09, "slab_gap_eV": 2.077, "highest_filled_state_shares": {"O": 0.95, "Si": 0.04, "Hf": 0.0, "Be": 0.01, "V": 0.0}, "lowest_empty_state_shares": {"O": 0.26, "Si": 0.01, "Hf": 0.0, "Be": 0.0, "V": 0.73}, "threshold_shift_V": 0.751, "largest_force_left_eV_per_angstrom": 0.119, "dopants": {"Be": {"effective_coordination_number": 3.25, "oxygen_bond_angstrom": 1.57, "share_of_its_oxygens_on_Si": 0.18, "share_of_its_oxygens_on_Hf": 0.59}, "V": {"effective_coordination_number": 3.82, "oxygen_bond_angstrom": 1.72, "share_of_its_oxygens_on_Si": 0.13, "share_of_its_oxygens_on_Hf": 0.61}}, "Si_O_Si_bridges": 44, "oxygens_on_one_Si": 8, "O_O_bonds": 0}, "structure_from_the_learned_potentials": {"cell_angstrom": [10.5, 10.5, 30.0], "elements": "O O O O O O O O O O Si O O Si O Si O Si Si Si O O Si O Si Si O O O O O O O O O Si Si Si Si O O O O Si Si Si Si O O O O O O Si O Si Si Si O Si Si O O O Si O O O O O O O Hf O O Hf O O O Hf Hf O Hf O Hf Hf Hf Hf O Hf O O Hf O O O Hf Hf Hf O O O O O O O O O O O O Hf Hf O Hf Hf O O O Hf O O Hf O O O O O Hf O O O O O O Hf O O Hf O O O O Hf Be O O O O Be O Be V O O O V O O O V O O O Be V V O O V O Be O O O O Be", "tags": "000000101001100110010111001110000001011111110011010100101011101010111111111211222211112211212122112222211112221211221211111121212122122122112222111111111111111111111111111111111", "positions_angstrom": [[5.554, 1.892, 6.292], [6.562, 4.452, 5.784], [10.26, 9.547, 7.73], [0.335, 1.472, 8.849], [4.855, 10.169, 7.657], [3.696, 0.195, 5.316], [8.449, 2.047, 11.423], [0.95, 10.071, 5.403], [5.566, 7.407, 12.038], [6.982, 8.707, 7.758], [5.445, 3.518, 6.587], [4.769, 5.204, 17.331], [4.535, 1.054, 11.612], [2.313, 3.588, 6.22], [0.058, 5.784, 7.995], [3.674, 6.924, 9.684], [1.314, 5.095, 12.977], [0.138, 5.9, 6.381], [1.889, 1.726, 8.452], [4.009, 7.86, 12.357], [4.656, 7.613, 8.562], [2.344, 6.408, 8.952], [7.133, 4.771, 13.837], [8.436, 4.002, 13.242], [2.177, 0.62, 5.776], [10.296, 10.442, 9.058], [5.999, 4.868, 12.659], [2.032, 0.649, 12.148], [6.424, 1.454, 9.95], [8.821, 9.131, 5.699], [3.919, 3.954, 6.129], [5.776, 3.847, 8.177], [0.394, 7.495, 6.031], [2.238, 0.575, 7.385], [6.264, 9.827, 5.516], [5.857, 0.326, 10.973], [7.304, 8.705, 6.144], [3.056, 1.609, 11.322], [0.845, 5.963, 9.43], [0.69, 7.201, 15.416], [8.736, 0.538, 9.323], [6.826, 5.626, 10.306], [1.062, 8.682, 12.569], [1.307, 3.986, 11.811], [7.601, 5.665, 6.227], [6.919, 4.729, 8.981], [7.975, 1.896, 9.884], [3.615, 9.251, 13.108], [7.612, 5.646, 7.849], [4.352, 5.67, 10.513], [9.173, 5.46, 5.78], [6.817, 10.318, 12.131], [2.057, 3.175, 7.768], [10.387, 9.056, 6.187], [0.453, 9.656, 10.265], [5.102, 0.3, 6.173], [5.692, 5.879, 11.44], [5.566, 8.991, 8.522], [0.946, 4.604, 10.34], [2.087, 9.849, 13.082], [9.158, 2.684, 12.674], [7.103, 7.134, 5.69], [3.273, 7.945, 10.895], [1.957, 2.213, 5.354], [0.013, 8.459, 11.293], [1.336, 4.87, 5.87], [5.57, 9.512, 10.038], [6.503, 3.747, 14.981], [2.707, 3.14, 11.761], [0.231, 7.08, 10.444], [2.834, 1.532, 9.726], [7.975, 3.432, 9.292], [3.07, 0.15, 20.643], [10.049, 1.358, 19.08], [8.245, 6.867, 20.931], [1.278, 7.183, 23.151], [10.124, 3.874, 19.014], [1.233, 6.735, 17.684], [8.278, 5.817, 24.627], [10.029, 4.518, 24.256], [4.781, 1.934, 23.154], [4.781, 5.814, 24.623], [10.061, 5.4, 20.49], [6.77, 6.308, 18.811], [2.063, 6.055, 14.485], [8.24, 7.927, 19.088], [6.527, 9.767, 24.253], [6.531, 4.521, 24.254], [4.829, 9.471, 16.725], [6.443, 0.068, 20.71], [6.527, 8.294, 22.861], [6.569, 3.565, 19.32], [1.278, 1.932, 23.156], [1.252, 6.864, 20.877], [1.277, 8.623, 24.676], [8.276, 0.565, 24.631], [6.563, 5.317, 20.545], [9.965, 0.002, 20.533], [10.026, 9.768, 24.254], [3.029, 3.044, 22.87], [10.029, 3.044, 22.868], [8.275, 8.624, 24.673], [4.782, 3.374, 24.681], [9.594, 6.384, 18.785], [8.568, 7.307, 16.701], [1.37, 4.283, 20.688], [2.886, 3.988, 18.626], [4.775, 0.565, 24.626], [10.029, 8.294, 22.864], [3.028, 8.295, 22.864], [9.762, 0.044, 16.091], [8.278, 7.182, 23.149], [1.254, 2.639, 19.309], [8.17, 1.537, 20.932], [4.778, 7.182, 23.15], [3.03, 4.518, 24.256], [3.336, 8.984, 19.451], [1.279, 5.813, 24.625], [9.088, 1.532, 13.88], [4.713, 2.732, 19.21], [6.002, 8.746, 19.282], [10.079, 8.903, 19.125], [1.521, 8.142, 19.275], [8.148, 9.505, 20.533], [8.279, 3.375, 24.681], [4.769, 6.912, 20.994], [10.026, 5.765, 22.669], [6.005, 0.842, 18.823], [8.279, 1.932, 23.156], [4.847, 1.649, 20.986], [1.278, 3.372, 24.684], [3.021, 0.516, 22.67], [4.663, 4.316, 20.595], [3.028, 5.767, 22.67], [10.024, 0.516, 22.671], [3.041, 5.458, 20.605], [4.778, 8.622, 24.677], [6.526, 0.516, 22.67], [8.457, 2.806, 19.33], [3.161, 6.545, 18.933], [1.275, 0.564, 24.628], [6.53, 5.766, 22.666], [6.531, 3.045, 22.867], [3.027, 9.77, 24.254], [7.929, 9.376, 12.469], [1.699, 10.314, 14.621], [9.893, 4.939, 16.331], [1.277, 1.632, 21.032], [3.032, 1.483, 19.122], [7.357, 7.002, 15.71], [4.788, 9.591, 21.251], [4.617, 7.966, 16.254], [1.035, 0.072, 16.239], [1.296, 9.625, 20.765], [7.923, 2.755, 17.257], [1.394, 1.475, 16.959], [10.062, 6.411, 16.85], [8.181, 9.441, 14.137], [2.414, 4.788, 16.014], [8.376, 4.302, 20.806], [8.474, 0.328, 14.942], [7.595, 9.507, 17.491], [1.571, 9.23, 17.207], [6.916, 0.948, 15.541], [1.77, 7.764, 16.522], [3.121, 5.408, 17.471], [6.022, 9.808, 17.87], [3.236, 7.255, 16.157], [7.504, 6.16, 14.481], [6.61, 2.56, 16.243], [5.188, 2.562, 17.107], [4.64, 8.341, 20.239], [0.183, 2.925, 12.288], [3.5, 6.715, 13.362], [9.015, 8.624, 11.761], [5.969, 7.218, 16.392], [5.914, 6.24, 17.562]]}, "structure_after_r2SCAN": {"cell_angstrom": [10.5, 10.5, 30.0], "elements": "O O O O O O O O O O Si O O Si O Si O Si Si Si O O Si O Si Si O O O O O O O O O Si Si Si Si O O O O Si Si Si Si O O O O O O Si O Si Si Si O Si Si O O O Si O O O O O O O Hf O O Hf O O O Hf Hf O Hf O Hf Hf Hf Hf O Hf O O Hf O O O Hf Hf Hf O O O O O O O O O O O O Hf Hf O Hf Hf O O O Hf O O Hf O O O O O Hf O O O O O O Hf O O Hf O O O O Hf Be O O O O Be O Be V O O O V O O O V O O O Be V V O O V O Be O O O O Be", "tags": "000000101001100110010111001110000001011111110011010100101011101010111111111211222211112211212122112222211112221211221211111121212122122122112222111111111111111111111111111111111", "positions_angstrom": [[5.554, 1.892, 6.292], [6.562, 4.452, 5.784], [10.26, 9.547, 7.73], [0.335, 1.472, 8.849], [4.855, 10.169, 7.657], [3.696, 0.195, 5.316], [8.399, 1.995, 11.414], [0.95, 10.071, 5.403], [5.55, 7.364, 12.044], [6.982, 8.707, 7.758], [5.445, 3.518, 6.587], [4.682, 5.017, 17.127], [4.55, 1.037, 11.615], [2.313, 3.588, 6.22], [0.058, 5.784, 7.995], [3.675, 6.91, 9.658], [1.238, 5.038, 12.883], [0.138, 5.9, 6.381], [1.889, 1.726, 8.452], [3.987, 7.807, 12.33], [4.656, 7.613, 8.562], [2.358, 6.386, 8.916], [7.131, 4.689, 13.754], [8.467, 3.967, 13.181], [2.177, 0.62, 5.776], [10.296, 10.442, 9.058], [5.992, 4.791, 12.587], [2.054, 0.609, 12.127], [6.41, 1.43, 9.918], [8.821, 9.131, 5.699], [3.919, 3.954, 6.129], [5.776, 3.847, 8.177], [0.394, 7.495, 6.031], [2.238, 0.575, 7.385], [6.264, 9.827, 5.516], [5.861, 0.31, 10.956], [7.304, 8.705, 6.144], [3.072, 1.581, 11.307], [0.87, 5.932, 9.401], [0.57, 7.113, 15.301], [8.739, 0.533, 9.314], [6.827, 5.647, 10.289], [1.038, 8.654, 12.548], [1.296, 3.919, 11.733], [7.601, 5.665, 6.227], [6.919, 4.729, 8.981], [7.958, 1.881, 9.863], [3.597, 9.183, 13.115], [7.612, 5.646, 7.849], [4.343, 5.652, 10.489], [9.173, 5.46, 5.78], [6.829, 10.299, 12.108], [2.057, 3.175, 7.768], [10.387, 9.056, 6.187], [0.473, 9.643, 10.247], [5.102, 0.3, 6.173], [5.68, 5.851, 11.412], [5.566, 8.991, 8.522], [0.97, 4.549, 10.268], [2.084, 9.805, 13.048], [9.166, 2.632, 12.625], [7.103, 7.134, 5.69], [3.269, 7.931, 10.868], [1.957, 2.213, 5.354], [0.023, 8.427, 11.242], [1.336, 4.87, 5.87], [5.568, 9.489, 10.043], [6.504, 3.645, 14.879], [2.714, 3.108, 11.75], [0.283, 7.038, 10.438], [2.841, 1.507, 9.718], [7.967, 3.43, 9.306], [2.981, -0.115, 20.464], [9.939, 1.085, 18.904], [8.15, 6.575, 20.747], [1.178, 6.878, 22.968], [10.022, 3.606, 18.83], [1.152, 6.54, 17.513], [8.178, 5.512, 24.444], [9.929, 4.213, 24.073], [4.681, 1.629, 22.972], [4.681, 5.51, 24.441], [9.97, 5.113, 20.307], [6.693, 6.033, 18.626], [1.988, 5.983, 14.378], [8.154, 7.666, 18.9], [6.427, 9.462, 24.07], [6.431, 4.216, 24.071], [4.716, 9.336, 16.506], [6.338, -0.218, 20.524], [6.427, 7.989, 22.679], [6.478, 3.3, 19.16], [1.178, 1.627, 22.973], [1.16, 6.581, 20.723], [1.177, 8.318, 24.494], [8.176, 0.26, 24.448], [6.476, 5.04, 20.363], [9.862, -0.268, 20.356], [9.926, 9.464, 24.072], [2.929, 2.739, 22.687], [9.929, 2.739, 22.685], [8.175, 8.319, 24.491], [4.682, 3.069, 24.498], [9.543, 6.137, 18.615], [8.456, 7.14, 16.646], [1.282, 4.001, 20.484], [2.802, 3.751, 18.414], [4.675, 0.26, 24.443], [9.929, 7.989, 22.681], [2.928, 7.99, 22.681], [9.717, -0.063, 16.026], [8.178, 6.877, 22.966], [1.149, 2.352, 19.09], [8.074, 1.247, 20.76], [4.678, 6.878, 22.967], [2.93, 4.213, 24.074], [3.239, 8.72, 19.276], [1.179, 5.508, 24.442], [9.118, 1.494, 13.846], [4.625, 2.469, 19.027], [5.894, 8.479, 19.077], [9.989, 8.65, 18.959], [1.421, 7.882, 19.152], [8.046, 9.224, 20.352], [8.179, 3.07, 24.498], [4.671, 6.64, 20.81], [9.926, 5.46, 22.486], [5.894, 0.58, 18.638], [8.179, 1.627, 22.973], [4.761, 1.364, 20.807], [1.178, 3.067, 24.501], [2.921, 0.211, 22.487], [4.564, 4.039, 20.411], [2.928, 5.462, 22.487], [9.924, 0.211, 22.488], [2.939, 5.171, 20.426], [4.678, 8.318, 24.494], [6.426, 0.212, 22.487], [8.363, 2.538, 19.168], [3.056, 6.291, 18.774], [1.175, 0.259, 24.446], [6.43, 5.461, 22.484], [6.431, 2.74, 22.684], [2.927, 9.465, 24.072], [7.935, 9.327, 12.358], [1.667, 10.278, 14.582], [9.836, 4.795, 16.113], [1.175, 1.351, 20.834], [2.957, 1.233, 18.958], [7.265, 6.898, 15.625], [4.694, 9.307, 21.077], [4.503, 7.826, 16.086], [0.981, -0.031, 16.18], [1.202, 9.355, 20.61], [7.852, 2.548, 17.099], [1.314, 1.375, 16.944], [9.988, 6.259, 16.672], [8.258, 9.363, 14.002], [2.343, 4.625, 15.819], [8.288, 4.019, 20.635], [8.47, 0.244, 14.834], [7.51, 9.339, 17.318], [1.474, 9.091, 17.102], [6.866, 0.786, 15.356], [1.675, 7.632, 16.408], [3.038, 5.181, 17.306], [5.92, 9.561, 17.677], [3.124, 7.122, 16.021], [7.468, 6.089, 14.392], [6.549, 2.39, 16.073], [5.125, 2.373, 16.939], [4.543, 8.072, 20.059], [0.181, 2.838, 12.183], [3.453, 6.632, 13.284], [9.003, 8.568, 11.646], [5.867, 7.1, 16.288], [5.812, 6.049, 17.396]]}, "run_times": ["melt and quench of 2 cells with the learned potential PET-MAD, 64 runs (177 atoms): 2,160 to 5,797 s each on 4 vCPUs (AMD EPYC, Intel Xeon).", "r²SCAN relaxation, 128 runs (177 atoms): 133 to 955 s each on 16 vCPUs (AMD EPYC, Intel Xeon).", "HSE06 single point, 4 runs (177 atoms): 702 to 1,275 s each on 16 vCPUs (AMD EPYC, Intel Xeon)."]}